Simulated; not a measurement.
{"formula": "CoInF5", "space_group": "C2/c", "property": "band gap and magnetic moments under pressure", "method": {"name": "r²SCAN+U (U = 2.3 eV on Co), from cells of slightly less and more volume with the shape and atoms relaxed, at 0 K", "program": "dft", "known_error": "In our tests of r²SCAN on nine mostly stiff crystals without moments, the gap's dE/d ln V was on average 1.0 eV from the measured one and its dE/dP 7 meV per GPa, though a soft crystal's error per GPa can be many times that, and those tests say nothing of a magnet's slopes."}, "notes": ["The remaining notes are on the crystal's structure and ground state.", "In our tests on five chlorides and bromides, the gap in r²SCAN with a U was up to 1.5 eV too narrow. We have tested no fluoride, whose gap may be several eV too narrow.", "r²SCAN+U can choose the wrong magnetic order, or give one to a crystal that really has none."], "caution": "Some of these results are doubtful; see the notes after them.", "values": {"gap_slope_with_pressure_meV_per_GPa": 10.2, "gap_slope_with_log_volume_eV": -1.0, "least_direct_gap_slope_with_log_volume_eV": -0.98, "log_moment_slope_with_log_volume": 0.02, "hydrostatic_bulk_modulus_GPa": 97.7}, "structure": {"cell": {"a": 8.71, "b": 6.543, "c": 7.299, "beta": 113.6}, "sites": [["Co", "4a", 0, 0, 0], ["In", "4e", 0, 0.4513, 0.25], ["F", "4e", 0, 0.1237, 0.25], ["F", "8f", 0.015, 0.3152, 0.9618], ["F", "8f", 0.2469, 0.0408, 0.6348]], "relaxed_in": "r²SCAN+U (U = 2.3 eV on Co)", "starting_structure": "a calculated one from the Alexandria database"}, "ground_state": {"method": "r²SCAN+U", "program": "dft", "energy_above_hull_meV_per_atom": 32, "band_gap_eV": 2.9, "magnetic_order": "antiferromagnetic"}, "notes_on_the_results": {"notes": ["With 2% less and more volume (steps of 0.02 in ln V), and the shape and atoms relaxed, in the same magnetic order, the pressure changes by +1.98 and −1.92 GPa, which is a bulk modulus of 97.7 GPa. Each 1% of volume changes a by 0.45%, b by 0.29% and c by 0.39%, and the angles too.", "The r²SCAN+U gap changes by +22 meV when squeezed and by −18 meV when stretched, so dE/d ln V is −1.00 eV and dE/dP is 10.2 meV per GPa.", "The least direct gap changes by +21 meV when squeezed and by −18 meV when stretched, so its dE/d ln V is −0.98 eV and its dE/dP is 10.0 meV per GPa.", "The integral of the spin density's size, which is 0.43 μB per atom, changes by −0.05% when squeezed and by +0.05% when stretched, so d ln m/d ln V is 0.02.", "A slope of under 1 eV in the volume is within the method's error, so even its sign is unsure."]}, "run_times": {"this_property": ["r²SCAN+U relaxation in a fixed cell, 11 runs (28 atoms, 120 k-points, spin-polarised): from 56 s (2 steps) to 2.2 min (4 steps) on 16 vCPUs (AMD EPYC), summing to 18 min.", "r²SCAN+U single point with band energies, 3 runs (28 atoms, 120 k-points, spin-polarised): from 33 s (bands at 36 k-points) to 59 s (bands at 61 k-points) on 16 vCPUs (AMD EPYC), summing to 2.4 min.", "Together these used 5.5 vCPU-hours."]}}